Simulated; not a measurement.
{"material": "amorphous LaScO₃ on Si", "family": "amorphous insulators on silicon, germanium and other cubic channels", "design": {"channel": "Si", "host": "La", "guest": "Sc", "share": 0.5, "nitrogen": 0}, "what": "one cell of amorphous LaScO₃", "formula": "La20Sc20O60", "method": "Quenched from the melt with the learned potential PET-MAD, which also gave the vibrations, and relaxed with its cell in r²SCAN (our DFT code). The gap with vibrations is from one snapshot, so its difference from the gap at rest is noisy. A gap is at Γ. It passes over one filled level for every 20 anions, and up to as many empty ones that are spread over fewer than ten atoms. The optical permittivity is from r²SCAN in VASP.", "check_against_measurements": {"summary": "This method failed its check, against internal photoemission from one group on 12 channels and photoemission from seven groups on silicon. Between channels, a change in the insulator's conduction edge over the channel's valence edge was 0.68 eV off (root mean square), where 0.5 was allowed and predicting no change gives 0.70. A change of insulator was 0.69 eV off for electrons, against 0.64, and 0.87 for holes, against 0.92. Without silica, both were about twice as far off as predicting no change. Against internal photoemission, the conduction edges of insulators other than silica lay 0.5 eV too low on silicon, on average, and 0.5 eV too high on germanium. Barriers for holes were 0.7 eV too high on average, and Al₂O₃'s and HfO₂'s on silicon 0.9 to 2.3 eV too high. Nine of the alloy channels weren't compared, SiGe among them. The channel's gap, which the barrier for electrons subtracts, is unchecked, as are the density, the permittivity and the bonds.", "properties": {}}, "caveats": ["By our own rule, a cell is partly crystallised if its cations' strongest Bragg peak is over half a perfect crystal's. Glassy ones have 0.15 to 0.4 of it, and some lie between.", "The hybrid's gaps of these glasses can miss those of real films by about 2 eV either way. Silica's is 9.9 eV against a measured 8.9 (Afanas'ev and Stesmans, 2000)."], "quench_ps": 13.8, "partly_crystallised": false, "density_g_cm3": 4.857, "optical_permittivity_zz": 4.025, "gap_ev": {"r2scan": 3.843, "hse06": 4.864, "dielectric_dependent_pbe0": 5.592, "dielectric_dependent_pbe0_with_vibrations": 5.417}, "cations": {"La": {"anions_around": 6.35, "median_bond_angstrom": 2.481}, "Sc": {"anions_around": 5.55, "median_bond_angstrom": 2.102}}, "largest_force_left_ev_angstrom": 0.043, "structure_from_learned_potential": {"lattice_angstrom": [[11.64, 0.0, 0.0], [0.0, 11.64, 0.0], [0.0, 0.0, 11.64]], "sites_fractional": [["O", 0.8583, 0.7358, 0.783], ["La", 0.3446, 0.8449, 0.5001], ["La", 0.6168, 0.7004, 0.4874], ["La", 0.8963, 0.5261, 0.4282], ["O", 0.5776, 0.0531, 0.435], ["O", 0.6807, 0.6245, 0.0934], ["O", 0.3318, 0.2479, 0.3057], ["La", 0.7464, 0.9117, 0.8181], ["La", 0.8645, 0.6349, 0.9799], ["Sc", 0.6794, 0.2494, 0.1012], ["O", 0.7274, 0.4966, 0.855], ["O", 0.5872, 0.4109, 0.0956], ["La", 0.083, 0.385, 0.6738], ["Sc", 0.6596, 0.3433, 0.8134], ["O", 0.1667, 0.7776, 0.5558], ["O", 0.784, 0.6166, 0.571], ["O", 0.1423, 0.5949, 0.3463], ["O", 0.9834, 0.4759, 0.9656], ["La", 0.3269, 0.1735, 0.664], ["O", 0.2433, 0.8278, 0.3133], ["Sc", 0.5117, 0.7675, 0.7855], ["La", 0.8119, 0.7963, 0.2672], ["O", 0.3179, 0.4613, 0.2474], ["O", 0.5584, 0.6155, 0.6651], ["O", 0.7915, 0.0615, 0.6708], ["Sc", 0.8259, 0.2403, 0.6229], ["O", 0.4273, 0.0199, 0.243], ["Sc", 0.6176, 0.7917, 0.0442], ["O", 0.2675, 0.0065, 0.0307], ["La", 0.939, 0.2821, 0.957], ["O", 0.9766, 0.7683, 0.3799], ["O", 0.7739, 0.3967, 0.3116], ["Sc", 0.6152, 0.0365, 0.2578], ["O", 0.2176, 0.5902, 0.696], ["O", 0.451, 0.7419, 0.352], ["O", 0.5599, 0.9016, 0.9014], ["O", 0.2802, 0.3484, 0.761], ["La", 0.9073, 0.2314, 0.3325], ["O", 0.4398, 0.6272, 0.8691], ["O", 0.9346, 0.2636, 0.7561], ["O", 0.7925, 0.0149, 0.2992], ["Sc", 0.4196, 0.847, 0.2213], ["Sc", 0.4479, 0.3471, 0.1972], ["O", 0.1057, 0.2851, 0.0793], ["Sc", 0.3242, 0.3921, 0.4169], ["O", 0.2094, 0.7417, 0.9101], ["La", 0.1173, 0.9005, 0.9789], ["O", 0.5746, 0.2221, 0.2559], ["O", 0.4446, 0.7538, 0.0784], ["La", 0.9382, 0.7711, 0.588], ["O", 0.6815, 0.3233, 0.646], ["O", 0.0131, 0.576, 0.5775], ["Sc", 0.5824, 0.5447, 0.9529], ["O", 0.6467, 0.8168, 0.6826], ["O", 0.9636, 0.6404, 0.1572], ["O", 0.6498, 0.6992, 0.8883], ["O", 0.3667, 0.8171, 0.6994], ["O", 0.3461, 0.5685, 0.4742], ["O", 0.1382, 0.1785, 0.6571], ["La", 0.867, 0.0209, 0.1036], ["O", 0.846, 0.2254, 0.1373], ["O", 0.9739, 0.0562, 0.9356], ["O", 0.2929, 0.4779, 0.9912], ["O", 0.4264, 0.2766, 0.5123], ["O", 0.0598, 0.1169, 0.2854], ["La", 0.6198, 0.3099, 0.4436], ["Sc", 0.0874, 0.7285, 0.2412], ["Sc", 0.6631, 0.5085, 0.2328], ["Sc", 0.7587, 0.0085, 0.4935], ["O", 0.5076, 0.4073, 0.8555], ["La", 0.1318, 0.4795, 0.1109], ["Sc", 0.4182, 0.1209, 0.3896], ["O", 0.6526, 0.079, 0.088], ["La", 0.0878, 0.9547, 0.3866], ["O", 0.5326, 0.451, 0.3302], ["La", 0.4589, 0.0571, 0.9889], ["O", 0.9294, 0.3438, 0.5187], ["O", 0.7894, 0.8473, 0.0262], ["La", 0.2194, 0.1544, 0.1635], ["Sc", 0.1729, 0.5968, 0.5199], ["O", 0.226, 0.6651, 0.1448], ["La", 0.0048, 0.0574, 0.7181], ["O", 0.0859, 0.883, 0.768], ["O", 0.4171, 0.1699, 0.8405], ["O", 0.0204, 0.8877, 0.1711], ["O", 0.6048, 0.8669, 0.2053], ["O", 0.7327, 0.6297, 0.3375], ["O", 0.1904, 0.4058, 0.5147], ["Sc", 0.3139, 0.6235, 0.303], ["O", 0.3867, 0.2453, 0.0667], ["O", 0.7283, 0.2511, 0.9336], ["O", 0.3042, 0.0366, 0.4855], ["Sc", 0.2072, 0.759, 0.7375], ["Sc", 0.3228, 0.6527, 0.9962], ["La", 0.3935, 0.5096, 0.6951], ["O", 0.777, 0.1813, 0.4659], ["Sc", 0.3627, 0.3318, 0.9148], ["O", 0.9539, 0.975, 0.5289], ["O", 0.7552, 0.8392, 0.4614], ["Sc", 0.7224, 0.6324, 0.733]]}, "structure_after_r2scan": {"lattice_angstrom": [[11.774, 0.217, -0.291], [0.217, 11.692, -0.036], [-0.291, -0.036, 11.527]], "sites_fractional": [["O", 0.844, 0.7408, 0.785], ["La", 0.3358, 0.8413, 0.5056], ["La", 0.6167, 0.715, 0.4883], ["La", 0.8882, 0.5335, 0.4315], ["O", 0.5977, 0.0784, 0.4274], ["O", 0.6828, 0.6165, 0.0889], ["O", 0.3347, 0.2519, 0.304], ["La", 0.731, 0.9145, 0.8114], ["La", 0.8604, 0.6309, 0.9772], ["Sc", 0.673, 0.2483, 0.092], ["O", 0.73, 0.4919, 0.85], ["O", 0.5755, 0.4114, 0.087], ["La", 0.0883, 0.3924, 0.68], ["Sc", 0.668, 0.3415, 0.7971], ["O", 0.1572, 0.779, 0.5609], ["O", 0.7819, 0.6195, 0.5751], ["O", 0.1388, 0.5796, 0.341], ["O", 0.9904, 0.4725, 0.9556], ["La", 0.3243, 0.1836, 0.6555], ["O", 0.2221, 0.8095, 0.3322], ["Sc", 0.5035, 0.7637, 0.7845], ["La", 0.8047, 0.793, 0.266], ["O", 0.3196, 0.469, 0.248], ["O", 0.5539, 0.6207, 0.6627], ["O", 0.7992, 0.0672, 0.6689], ["Sc", 0.8466, 0.2485, 0.6115], ["O", 0.4327, 0.0217, 0.245], ["Sc", 0.6169, 0.7855, 0.0382], ["O", 0.2617, 0.999, 0.0435], ["La", 0.9335, 0.2846, 0.9636], ["O", 0.967, 0.7501, 0.384], ["O", 0.7743, 0.402, 0.3048], ["Sc", 0.6176, 0.0419, 0.25], ["O", 0.2201, 0.5933, 0.6978], ["O", 0.4474, 0.7492, 0.3533], ["O", 0.5506, 0.8955, 0.9034], ["O", 0.28, 0.3534, 0.7667], ["La", 0.9354, 0.2553, 0.3188], ["O", 0.4398, 0.6209, 0.8694], ["O", 0.9429, 0.2686, 0.7597], ["O", 0.79, 0.9998, 0.2919], ["Sc", 0.4357, 0.8491, 0.2178], ["Sc", 0.4409, 0.3517, 0.1884], ["O", 0.076, 0.2982, 0.1319], ["Sc", 0.3341, 0.3959, 0.4153], ["O", 0.2181, 0.7426, 0.9133], ["La", 0.1168, 0.8867, 0.9939], ["O", 0.5733, 0.2237, 0.239], ["O", 0.449, 0.7466, 0.0804], ["La", 0.936, 0.7715, 0.6006], ["O", 0.7011, 0.3301, 0.6298], ["O", 0.0165, 0.5766, 0.5817], ["Sc", 0.5844, 0.537, 0.9465], ["O", 0.6242, 0.8268, 0.6795], ["O", 0.963, 0.6314, 0.1516], ["O", 0.6463, 0.6941, 0.8844], ["O", 0.3554, 0.82, 0.7063], ["O", 0.3422, 0.5831, 0.4763], ["O", 0.1383, 0.1727, 0.6617], ["La", 0.8634, 0.0188, 0.102], ["O", 0.8369, 0.2204, 0.1396], ["O", 0.9853, 0.0621, 0.9496], ["O", 0.3067, 0.4723, 0.0024], ["O", 0.4387, 0.279, 0.5104], ["O", 0.0649, 0.1085, 0.2894], ["La", 0.6314, 0.2969, 0.43], ["Sc", 0.0773, 0.7188, 0.2471], ["Sc", 0.6553, 0.5088, 0.232], ["Sc", 0.7755, 0.0158, 0.4889], ["O", 0.5156, 0.4006, 0.8406], ["La", 0.1349, 0.4836, 0.111], ["Sc", 0.427, 0.1239, 0.3921], ["O", 0.6464, 0.0789, 0.0771], ["La", 0.0721, 0.9428, 0.3884], ["O", 0.5315, 0.4454, 0.3272], ["La", 0.4459, 0.0513, 0.9885], ["O", 0.945, 0.3527, 0.5176], ["O", 0.783, 0.8427, 0.0279], ["La", 0.2149, 0.1557, 0.1695], ["Sc", 0.1693, 0.5994, 0.5177], ["O", 0.2198, 0.6729, 0.1425], ["La", 0.0077, 0.0577, 0.73], ["O", 0.0686, 0.8718, 0.7771], ["O", 0.4184, 0.1669, 0.8377], ["O", 0.0097, 0.8787, 0.1791], ["O", 0.604, 0.8677, 0.2017], ["O", 0.7185, 0.6329, 0.3372], ["O", 0.215, 0.4074, 0.5292], ["Sc", 0.3097, 0.6323, 0.305], ["O", 0.3727, 0.2402, 0.0631], ["O", 0.7318, 0.2538, 0.9279], ["O", 0.3268, 0.0383, 0.4899], ["Sc", 0.2032, 0.7601, 0.7406], ["Sc", 0.3287, 0.6459, 0.0007], ["La", 0.3925, 0.5086, 0.687], ["O", 0.8109, 0.1827, 0.4501], ["Sc", 0.3752, 0.3326, 0.9119], ["O", 0.9545, 0.9684, 0.5362], ["O", 0.7569, 0.845, 0.4697], ["Sc", 0.7171, 0.6283, 0.7324]]}, "run_times": ["r²SCAN and HSE06 on the channel's crystal in our DFT code (8 atoms): 26 s on 16 vCPUs (Intel Xeon).", "melt, quench and vibrations of the glass with PET-MAD, 6 runs (100 atoms): 2,043 to 2,118 s each on 4 vCPUs (AMD EPYC).", "r²SCAN relaxation of the glass in our DFT code, 6 runs (100 atoms): 109 to 695 s each on 16 vCPUs (AMD EPYC, Intel Xeon).", "levels of the glass in our DFT code, once with HSE06 and twice with dielectric-dependent PBE0, 6 runs (100 atoms): 292 to 590 s each on 16 vCPUs (AMD EPYC, Intel Xeon).", "melt and quench of the insulator on the channel with PET-MAD, 10 runs (214 atoms): 455 to 1,209 s each on 16 vCPUs (AMD EPYC, Intel Xeon).", "r²SCAN relaxation of the stack in our DFT code, 10 runs (214 atoms): 122 to 352 s each on 16 vCPUs (AMD EPYC, Intel Xeon)."]}